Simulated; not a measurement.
{"formula": "LaBiSe3", "space_group": "Pnma", "property": "refractive index and optical absorption", "method": {"name": "r²SCAN+rVV10 by independent particles, moved to HSE06's gap, without excitons, local fields, phonons or spin–orbit coupling", "program": "dft", "known_error": "In our tests on 54 crystals with direct gaps over 1.2 eV, it missed the refractive index measured below the gap by 3% on average, while Abbe numbers were about a quarter too high, and absorption near the edge was often only half the measured."}, "notes": ["If p, d or f levels of Bi form a band edge, spin–orbit coupling mixes them, which can brighten a weak or forbidden transition, though not one that parity forbids, and can shrink the spread between polarisations. r²SCAN+rVV10 misplaces the f levels of La, so the transitions from or to them are unreliable.", "The onsets share the error of HSE06's gap. In our tests on 56 compounds of Tl, Pb or Bi, HSE06 without spin–orbit coupling missed the measured gap by 0.5 eV on average, and was usually too wide.", "Coordinates of k are in the reciprocal axes of the conventional cell.", "The remaining notes are on the crystal's structure and ground state.", "Without spin–orbit coupling, the gap in r²SCAN+rVV10 of a compound of Pb, Bi or Po can be far wider than the real one, as it is in PbTe and Bi₂Te₃.", "With spin–orbit coupling a gap in r²SCAN+rVV10 is usually too narrow, so it needn't be nearer the real one than the gap without."], "caution": "Some of these results are doubtful; see the notes after them.", "structure": {"cell": {"a": 8.023, "b": 4.188, "c": 16.242}, "sites": [["La", "4c", 0.1319, 0.25, 0.1987], ["Bi", "4c", 0.2806, 0.25, 0.9547], ["Se", "4c", 0.0039, 0.25, 0.3933], ["Se", "4c", 0.1559, 0.25, 0.7818], ["Se", "4c", 0.3742, 0.25, 0.5643]], "relaxed_in": "r²SCAN+rVV10", "starting_structure": "a calculated one from the Alexandria database"}, "values": {"refractive_index_at_long_wavelengths": 3.42, "electronic_permittivity": 11.7, "refractive_index_at_589_nm": 4.28, "refractive_index_at_589_nm_by_polarisation": {"along a": 4.34, "along b": 4.16, "along c": 4.33}, "birefringence_at_long_wavelengths": 0.093, "birefringence_at_589_nm": 0.173, "abbe_number": null, "onset_of_direct_absorption_at_1_per_μm_eV": 2.03, "onset_above_band_gap_eV": 0.3, "onset_of_direct_absorption_at_10_per_μm_eV": 2.34, "direct_absorption_at_589_nm_per_μm": 1.3, "efficiency_of_an_ideal_solar_cell_0.5_μm_thick_by_direct_absorption_percent": 20.9}, "ground_state": {"method": "r²SCAN+rVV10", "program": "dft", "energy_above_hull_meV_per_atom": 22, "magnetic_order": "none"}, "notes_on_the_results": {"notes": ["Every transition is moved up by 0.29 eV, which makes the least direct gap 1.76 eV, as in HSE06. The band gap in HSE06 is 1.73 eV, and without phonons nothing is absorbed between the two.", "The transition across r²SCAN+rVV10's least direct gap, at a point near k = (0, 0, 0.28), is forbidden or nearly so: its Kane energy 2|p|²/m is under 0.01 eV. The first transition at that point whose mean Kane energy is 1 eV or more lies 0.51 eV higher.", "Some polarisation reaches 1 per μm at 1.84 eV, and at 2.20 eV all of them do, a spread of 0.36 eV. By axis, it is first reached at 1.84 eV along a, 2.15 eV along b and 2.20 eV along c. In between, the strongest absorption falls back to 1.3 per μm, at 1.98 eV.", "Up to 9 eV, the mean ε₂, smoothed by 0.1 eV, has a peak of 23 at 3.6 eV.", "Light of 589 nm lies above the direct gap, so the index there is the real part of a complex one, which we haven't tested and which can change fast with the wavelength. The mean index rises by 0.8070 from 656 to 486 nm, for an Abbe number of 4.1, which doesn't count, since the crystal absorbs at or near those wavelengths.", "Sunlight (AM1.5G) offers 21.5 mA/cm² above the band gap of 1.73 eV, of which a film 500 nm thick on a mirror, with no reflection at its front, absorbs 15.9. With only the radiative loss of a perfect absorber with that gap, a film's efficiency would be 20.9%.", "Spin–orbit coupling, which is left out, narrows the least direct gap by 0.46 eV, and may move the onsets by as much. The absorption at 589 nm could then be much stronger. A solar cell's efficiency could be far from this one.", "The remaining notes are on the crystal's structure and ground state.", "The ground state's band edges weren't searched for again with spin–orbit coupling, so its gap with that may be too wide."]}, "run_times": {"this_property": ["HSE06 single point with band energies (20 atoms, 30 k-points, bands at 6 k-points): 61 s on 32 vCPUs (Intel Xeon).", "r²SCAN+rVV10 single point with independent-particle optics (20 atoms, 36 k-points, 18-point k-mesh for the optics, 294 bands, k·p interpolation between the k-points): 5.0 min on 4 vCPUs (Intel Xeon).", "r²SCAN+rVV10 single point with independent-particle optics (20 atoms, 36 k-points, 1 k-point for the optics, 79 empty bands): 2.1 min on 4 vCPUs (Intel Xeon).", "Together these used 61 vCPU-minutes."]}}